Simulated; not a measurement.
{"formula": "Ag3SiF7", "space_group": "Cm", "property": "spin–orbit splittings at the band edges", "method": {"name": "r²SCAN with spin–orbit coupling", "program": "dft", "known_error": "In our tests on 11 semiconductors with no atom heavier than tellurium, r²SCAN's split-off energies were typically 5% under the measured ones (in Carrier and Wei, arXiv:cond-mat/0403409), while its gaps are usually too narrow, and its spin splittings have had only one test against measurement (Sakano et al., arXiv:1205.3005)."}, "notes": ["The bands, and so the gap, were made self-consistent with spin–orbit coupling, with no atom moved.", "Coordinates of k are in the reciprocal axes of the conventional cell.", "The remaining notes are on the crystal's structure and ground state.", "r²SCAN puts Cu's and Ag's filled d levels too high, so such a compound's gap is typically 1 to 2 eV too narrow, and can close."], "caution": "Some of these results are doubtful; see the notes after them.", "structure": {"cell": {"a": 7.152, "b": 7.198, "c": 5.945, "beta": 111.52}, "sites": [["Ag", "2a", 0, 0, 0], ["Ag", "4b", 0.0599, 0.2254, 0.4437], ["Si", "2a", 0.5027, 0, 0.9668], ["F", "2a", -0.0767, 0, 0.5881], ["F", "2a", 0.3993, 0, 0.1877], ["F", "2a", 0.6093, 0, 0.7573], ["F", "4b", 0.168, 0.3337, 0.1284], ["F", "4b", 0.3427, 0.1677, 0.8193]], "relaxed_in": "r²SCAN", "starting_structure": "a calculated one from the Alexandria database"}, "values": {"r²SCAN_gap_without_the_coupling_eV": 1.68, "r²SCAN_gap_with_the_coupling_eV": 1.6, "valence_top_at": "near k = (1, 0.17, −0.5)", "conduction_bottom_at": "Γ", "valence_spin_splitting_meV": 58, "valence_spin_splitting_coefficient_α_eV_Å": 0.2, "conduction_spin_splitting_meV": 0, "conduction_spin_splitting_coefficient_α_eV_Å": "under 0.05"}, "ground_state": {"method": "r²SCAN", "program": "dft", "energy_above_hull_meV_per_atom": 26, "magnetic_order": "none"}, "notes_on_the_results": {"notes": ["r²SCAN's gap with the coupling, 1.60 eV, is well under HSE06's with spin–orbit coupling, 2.98, which can make the spin splittings many times too large.", "Without the coupling, neither edge is a threefold level that lies clear of the other bands, so no split-off energy is given.", "Spins at the valence edge: the band's two branches lie 58 meV apart. The edge lies 0.145 Å⁻¹ from the zone-boundary point k = (1, 0, −0.5), where time reversal makes them meet, and 15 meV higher than the band there. Near that point they part by 2αk, with a linear coefficient α of 0.20 eV Å along [0 1 0], 0.07 roughly along [3 0 1], and next to nothing at right angles to both. The spins keep mostly to one axis, along [2 0 1]. Their component along it makes up 94% of their squared length, with each direction of k weighted by its splitting squared. But the spin–orbit field that splits the branches keeps less to one axis than the spins do, since they follow it more fully along some axes than along others. The field's share, which is the largest α² over the sum of α² along α's three principal axes, is 90%, and counts as the overall share. Rashba's pattern makes up 74% of the spins' squared length, with the same weights.", "Spins at the conduction edge: the band's two branches lie within 1 meV of each other. Near Γ they have no splitting that is linear in k, or one with a coefficient under 0.05 eV Å. The fit gives about 0.015, which is too small to be resolved here.", "The remaining notes are on the crystal's structure and ground state.", "The crystal's relaxation moved far from the starting structure."]}, "run_times": {"this_property": ["r²SCAN+SOC single point with band energies (11 atoms, 75 k-points, with a search for the band edges over many further k-points): 14 s on 16 vCPUs (AMD EPYC)."]}}